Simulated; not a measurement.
{"formula": "C10H4F2", "space_group": "P2_1/c", "property": "electric field gradients and quadrupole couplings", "method": {"name": "r²SCAN+rVV10", "program": "dft", "known_error": "In our tests on 74 crystals, 83 quadrupole couplings of various elements lay typically 10% from the measured ones, and within 25% four times in five, though small ones can be far off."}, "notes": ["The gradients are for atoms at rest. Vzz is the tensor's principal value of largest size. A coupling is the size of eQVzz/h, for the isotope's tabulated quadrupole moment Q (Stone, IAEA, INDC(NDS)-0833, 2021). A site's number counts its element's sites in the structure's order.", "Our tests had no ²H. Where water or a CH₃, NH₃ or NH₄ group turns, a measured coupling is an average, and can be far smaller.", "The remaining notes are on the crystal's structure and ground state.", "In a crystal of molecules, the gap in r²SCAN+rVV10 was typically 35 to 45% narrower than by G₀W₀ in our tests."], "caution": "Some of these results are doubtful; see the notes after them.", "structure": {"cell": {"a": 3.73, "b": 5.765, "c": 16.059, "beta": 95.36}, "sites": [["C", "4e", 0.01, 0.0515, 0.4174], ["C", "4e", 0.1534, 0.2082, 0.476], ["C", "4e", 0.1474, 0.1583, 0.5613], ["C", "4e", 0.2991, 0.1896, 0.124], ["C", "4e", 0.4331, 0.0607, 0.1774], ["H", "4e", 0.2726, 0.133, 0.9554], ["H", "4e", 0.4506, 0.0546, 0.7756], ["F", "4e", 0.0221, 0.1006, 0.336]], "relaxed_in": "r²SCAN+rVV10", "starting_structure": "a measured one from the Crystallography Open Database"}, "values": {"sites": {"C1": {"Vzz_1e21_V_per_m2": -3.91, "asymmetry": 1.0}, "C2": {"Vzz_1e21_V_per_m2": 2.15, "asymmetry": 0.25}, "C3": {"Vzz_1e21_V_per_m2": -1.38, "asymmetry": 0.96}, "C4": {"Vzz_1e21_V_per_m2": -2.08, "asymmetry": 0.08}, "C5": {"Vzz_1e21_V_per_m2": -2.79, "asymmetry": 0.03}, "H1": {"Vzz_1e21_V_per_m2": 2.83, "asymmetry": 0.07, "Vzz_axis": "towards a neighbouring C", "isotope": "2H", "quadrupole_coupling_size_MHz": 0.196, "highest_NQR_line_MHz": 0.15}, "H2": {"Vzz_1e21_V_per_m2": 3.1, "asymmetry": 0.01, "Vzz_axis": "towards a neighbouring C", "isotope": "2H", "quadrupole_coupling_size_MHz": 0.214, "highest_NQR_line_MHz": 0.161}, "F": {"Vzz_1e21_V_per_m2": 27.8, "asymmetry": 0.18}}}, "ground_state": {"method": "r²SCAN+rVV10", "program": "dft", "energy_above_hull_meV_per_atom": 516, "magnetic_order": "none"}, "notes_on_the_results": {"notes": ["Where the asymmetry is near 1, Vzz's sign and axis say little.", "The remaining notes are on the crystal's structure and ground state.", "Its volume ends 6% smaller than in the measured structure from which it began. The calculation leaves out thermal and zero-point expansion."]}, "run_times": {"this_property": ["r²SCAN+rVV10 single point with electric field gradients (32 atoms, 120 k-points): 12 s on 16 vCPUs (AMD EPYC)."]}}